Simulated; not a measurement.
{"formula": "ScTi3", "space_group": "Pmmn", "property": "electric field gradients and quadrupole couplings", "method": {"name": "r²SCAN", "program": "dft", "known_error": "In our tests on 74 crystals, none a known magnet or with a U, 83 quadrupole couplings lay typically 10% from the measured ones, but small ones can be far off, and in four salts with nearly degenerate d orbitals Fe's Mössbauer splittings were mostly 1.6 to 3 times too large."}, "notes": ["The gradients are for atoms at rest. Vzz is the tensor's principal value of largest size. A coupling is the size of eQVzz/h, for the isotope's tabulated quadrupole moment Q (Stone, IAEA, INDC(NDS)-0833, 2021). A site's number counts its element's sites in the structure's order.", "The gradients are those of the magnetic state, whose order, uneven filling of the orbitals or slight distortion can give a site a gradient or an asymmetry that the structure's symmetry forbids. Where it makes a site's atoms differ, the largest is given. An NQR line leaves out the hyperfine field of that order, which would split it."], "caution": "Some of these results are doubtful; see the notes after them.", "values": {"sites": {"Sc": {"Vzz_1e21_V_per_m2": 1.94, "asymmetry": 0.0, "Vzz_axis": "along a", "isotope": "45Sc", "quadrupole_coupling_size_MHz": 10.3, "highest_NQR_line_MHz": 2.22}, "Ti1": {"Vzz_1e21_V_per_m2": 1.82, "asymmetry": 0.62, "isotope": "49Ti", "quadrupole_coupling_size_MHz": 10.9, "highest_NQR_line_MHz": 2.23}, "Ti2": {"Vzz_1e21_V_per_m2": 1.71, "asymmetry": 0.62, "isotope": "49Ti", "quadrupole_coupling_size_MHz": 10.2, "highest_NQR_line_MHz": 2.1}}}, "structure": {"origin_choice": 2, "cell": {"a": 4.751, "b": 6.068, "c": 5.266}, "sites": [["Sc", "2a", 0.25, 0.25, 0.158], ["Ti", "2b", 0.25, 0.75, 0.1889], ["Ti", "4e", 0.25, 0.0046, 0.6611]], "relaxed_in": "r²SCAN", "starting_structure": "a calculated one from the Open Quantum Materials Database"}, "ground_state": {"method": "r²SCAN", "program": "dft", "energy_above_hull_meV_per_atom": 72, "magnetic_order": "antiferromagnetic"}, "notes_on_the_results": {"notes": ["At Ti1 and Ti2, a coarser mesh of k-points may change the gradient by up to a quarter, or by 0.04 × 10²¹ V/m² where it is small.", "The remaining notes are on the crystal's structure and ground state.", "DFT often gives a metal weak moments that the real one lacks, so this one's may not be real."]}, "run_times": {"this_property": ["r²SCAN single point with electric field gradients, 2 runs (8 atoms, spin-polarised): 2.0 min (1,260 k-points) and 2.8 min (2,600 k-points) on 16 vCPUs."]}}